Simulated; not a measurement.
{"formula": "CaBi2F8", "space_group": "C2/m", "property": "refractive index and optical absorption", "method": {"name": "r²SCAN with spin–orbit coupling, by independent particles, with the shift that would give HSE06's gap without the coupling, and without excitons, local fields or phonons", "program": "dft", "known_error": "In our tests it missed 15 measured gaps of compounds of Tl, Pb or Bi by 0.4 eV on average, mostly too low, and eight refractive indices were 4% too high."}, "notes": ["Each transition is smeared by 0.1 eV, which limits how well an onset is placed.", "The remaining notes are on the crystal's structure and ground state.", "Without spin–orbit coupling, the gap in r²SCAN of a compound of Pb, Bi or Po can be far wider than the real one, as it is in PbTe and Bi₂Te₃.", "With spin–orbit coupling a gap in r²SCAN is usually too narrow, so it needn't be nearer the real one than the gap without."], "values": {"refractive_index_at_long_wavelengths": 1.78, "electronic_permittivity": 3.15, "refractive_index_at_589_nm": 1.81, "refractive_index_at_589_nm_by_polarisation": {"nearly perpendicular to the ab plane": 1.78, "at 9° from a": 1.81, "along b": 1.83}, "birefringence_at_long_wavelengths": 0.049, "birefringence_at_589_nm": 0.048, "abbe_number": 34, "onset_of_direct_absorption_at_1_per_μm_eV": 5.3, "onset_above_band_gap_eV": 0.07, "onset_of_direct_absorption_at_10_per_μm_eV": 5.58, "direct_absorption_at_589_nm_per_μm": 0, "efficiency_of_an_ideal_solar_cell_0.5_μm_thick_by_direct_absorption_percent": 0.0}, "structure": {"cell": {"a": 7.057, "b": 10.289, "c": 4.31, "beta": 104.63}, "sites": [["Ca", "2a", 0, 0, 0], ["Bi", "4h", 0, 0.3182, 0.5], ["F", "4g", 0, 0.2293, 0], ["F", "4i", 0.3456, 0, 0.1734], ["F", "8j", 0.1866, 0.1332, 0.583]], "relaxed_in": "r²SCAN", "starting_structure": "a calculated one from the Alexandria database"}, "ground_state": {"method": "r²SCAN", "program": "dft", "energy_above_hull_meV_per_atom": 73, "magnetic_order": "none"}, "notes_on_the_results": {"notes": ["Every transition is moved up by 0.90 eV, which without the coupling would make the least direct gap 5.99 eV, as in HSE06. The coupling narrows r²SCAN's least direct gap by 0.74 eV, to 4.35 eV, which the shift makes 5.25 eV. It narrows r²SCAN's band gap by 0.65 eV, and the same change turns the 5.88 eV in HSE06 into 5.22 eV.", "Some polarisation reaches 1 per μm at 5.26 eV, and at 5.36 eV all of them do, a spread of 0.10 eV. The first polarisation lies at 21° from c and the last at 30° from a, 84° apart.", "Up to 12 eV, the mean ε₂, smoothed by 0.1 eV, has peaks of 3.5 at 6.0 eV, 4.7 at 8.1 eV and 3.5 at 10.3 eV.", "Without the coupling, by the same functional and shift, absorption would reach 1 per μm at 6.29 eV, which is 0.41 eV above its band gap of 5.88 eV; the spread between polarisations would be 0.19 eV; the index at 589 nm would be 1.77; the Abbe number would be 43.6; a film's efficiency would be 0.0%."]}, "run_times": {"this_property": ["r²SCAN single point (11 atoms, 80 k-points): 6 s on 4 vCPUs (AMD EPYC).", "HSE06 single point with band energies (11 atoms, 36 k-points, bands at 7 k-points): 12 s on 16 vCPUs (AMD EPYC).", "r²SCAN+SOC single point with band energies (11 atoms, 80 k-points, with a search for the band edges over many further k-points): 8 s on 16 vCPUs (AMD EPYC).", "r²SCAN+SOC single point with independent-particle optics (11 atoms, 128 k-points, 3,456-point k-mesh for the optics, 174 bands): 8.0 min on 16 vCPUs (AMD EPYC).", "r²SCAN single point with independent-particle optics (11 atoms, 128 k-points, 3,456-point k-mesh for the optics, 87 bands): 44 s on 16 vCPUs (AMD EPYC).", "r²SCAN single point with independent-particle optics (11 atoms, 135 k-points, 87 bands, k·p interpolation between the k-points): 40 s on 4 vCPUs (AMD EPYC).", "Together these used 2.5 vCPU-hours."]}}